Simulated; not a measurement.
{"material": "P31c Si₃N₄(10-10) on P-6m2 WC(10-11)", "what": "A dielectric film's permittivity, and the inverse capacitance of its ideal interface, calculated in r²SCAN+rVV10", "check_against_measurements": "The interface capacitance from this method failed its check against measurements, so it is only an ideal, abrupt interface's and shouldn't be taken for a real device's. On six measured capacitors it did worse than guessing, being about 60 m²/F too low for two of amorphous Al₂O₃, for which sapphire stood in, and from 7 too low to 9 too high for the others. The permittivities were far better than guessing, but also missed the bars that were set beforehand: the static one through a few crystals with soft modes, and the electronic one narrowly.", "cell": {"method": "Both lattices are from r²SCAN+rVV10 in VASP, and the electrode is strained to fit the film. This is the pair's smallest fit, whose faces needn't be those that would grow. The learned potential PET-MAD, with D3's dispersion, relaxed 32 placings and chose the endings and how the two lie. r²SCAN+rVV10 in our DFT code then relaxed the stack to 0.01 eV/Å, within any symmetry that it nearly had, and with the electrode's last 3 Å held where that potential left it. The DFT runs have no spin. It wasn't searched for unstable modes, and nothing tests whether the two would react.", "film": {"bulk_lattice_lengths_A": [7.744, 7.744, 5.614], "atoms": 112, "thickness_between_outer_atoms_A": 25.7, "plane_at_the_interface_before_relaxing": "1 Si"}, "electrode": {"bulk_lattice_lengths_A": [2.905, 2.905, 2.833], "atoms": 48, "thickness_between_outer_atoms_A": 9.8, "plane_at_the_interface_before_relaxing": "4 C and 4 W", "strain_in_the_plane": "+2.2% and −3.4%"}, "shortest_distance_across": "1.84 Å, from the electrode's C to the film's Si"}, "definitions": "The permittivity is along the film's normal. For a film of thickness t, 1/C per area is t/(ε ε₀) plus this one interface's inverse capacitance, and a capacitor's other interface adds its own. t counts from where the film would begin if all its atoms had the density of its middle, and each Å by which that plane is moved into the film adds 11.29/ε m²/F. A negative value only means that the film acts thinner than t. The added oxide thickness is the same quantity in Å of SiO₂. The electrode's imperfect screening is included. A small part of that, the Fermi level's rise within its bands, was worked out from its levels outside the program. Here t counts from 0.93 Å above the electrode's highest atom. Our DFT code's own output counts t from the input's dielectric_boundary, midway between the two sides, and lacks that small part, so it prints another value.", "with_relaxed_ions": {"method": "r²SCAN+rVV10, on 5×4 k-points with 0.15 eV of Gaussian smearing. A charged sheet over the film draws in 3×10¹² holes per cm², and the values come from a straight line through the potential's change in the film. The ions relax in its field, at 0 K, with the film free along its normal and in shear but clamped in its plane. Constant forces cancel those that the first relaxation left. Electrons were tried first, with frozen ions, and gave no value.", "program": "Our DFT code (PAW, 500 eV)", "known_error": "The permittivity was a median of 4% from measurements at room temperature, on 39 crystals, but four of the five measured above 30 came out 18 to 110% too high. The inverse capacitance failed its check, and in trials on about 40 stacks a thicker film, a tighter relaxation or an electrode's finer k-mesh moved it by up to 0.8 m²/F, but for one that then fell into another structure.", "errors_from_the_lines_bend_and_any_leak_alone": {"permittivity": 0.05, "inverse_capacitance_m2_per_F": 0.1}, "static_permittivity": 7.85, "inverse_interface_capacitance_m2_per_F": -2.6, "added_oxide_thickness_A": -0.9}, "with_frozen_ions": {"method": "r²SCAN+rVV10, on 5×4 k-points with 0.15 eV of Gaussian smearing. A charged sheet over the film draws in 3×10¹² holes per cm², and the values come from a straight line through the potential's change in the film. The ions are frozen. Electrons were tried first, with frozen ions, and gave no value.", "program": "Our DFT code (PAW, 500 eV)", "known_error": "The permittivity was 5% too high on average, against 36 measured crystals. This inverse capacitance wasn't compared with measurements. A k-mesh twice as fine moved it by up to 0.3 m²/F on ten electrodes. VASP repeated it within 0.5 on five of the six stacks that had a value in both codes.", "errors_from_the_lines_bend_and_any_leak_alone": {"permittivity": 0.01, "inverse_capacitance_m2_per_F": 0.1}, "electronic_permittivity": 4.07, "inverse_interface_capacitance_m2_per_F": -2.2, "added_oxide_thickness_A": -0.8}, "bulk_crystal": {"method": "The dielectric response of the film's bulk crystal in r²SCAN+rVV10, along the film's normal, at 0 K and in a fixed cell", "program": "our DFT code", "known_error": "Against measurements, the electronic value was 5% too high on average (41 crystals). The static one was a median of 5% off (43), but up to 60% too high where a mode is soft, and over three times too high in rutile.", "pressure_at_this_lattice_GPa": 0.0, "static_permittivity": 7.84, "electronic_permittivity": 4.07}, "structure": {"about": "As relaxed above. The first 112 atoms are the film's.", "cell_in_the_plane_A": [[5.614, 0.0], [0.0, 7.744]], "symbols": "Si Si N N N N N Si Si Si Si N N N N N N Si Si Si Si N N N N N Si Si Si Si N N N N N Si Si Si Si N N N N N N Si Si Si Si N N N N N Si Si Si Si N N N N N Si Si Si Si N N N N N N Si Si Si Si N N N N N Si Si Si Si N N N N N Si Si Si Si N N N N N N Si Si Si Si N N N N N Si Si C W C W C W C W C W C W C W C W C W C W C W C W C W C W C W C W C W C W C W C W C W C W C W C W", "positions_A": "5.60 4.57 42.90; 2.68 6.14 42.27; 1.62 4.87 42.75; 4.31 5.44 42.43; 2.23 7.64 42.63; 0.11 2.96 42.40; 2.98 2.38 42.05; 1.71 3.38 41.79; 4.48 2.49 41.29; 4.44 5.37 40.61; 2.69 0.78 41.32; 4.37 0.92 40.62; 2.93 6.10 40.46; 1.61 3.79 40.11; 4.49 3.75 40.10; 0.20 6.23 40.12; 1.49 1.04 40.01; 5.61 0.17 39.71; 1.63 5.42 39.59; 1.63 2.47 39.03; 4.46 3.45 38.42; 0.24 2.55 37.99; 3.03 2.55 38.02; 5.33 -0.06 37.98; 1.57 5.52 37.86; 4.35 4.96 37.57; 5.63 6.12 37.31; 5.62 1.25 36.89; 2.82 5.14 36.73; 2.81 2.20 36.34; 1.54 1.07 36.06; 4.34 1.58 35.76; 2.51 3.79 35.70; 0.22 6.46 35.62; 3.04 6.41 35.57; 1.65 7.34 35.15; 4.46 6.34 34.58; 4.46 1.54 34.03; 2.82 4.01 34.01; 4.36 4.81 33.77; 3.04 2.36 33.48; 1.66 7.65 33.46; 4.47 7.65 33.46; 0.23 2.36 33.44; 1.54 4.81 33.16; 5.63 4.00 32.91; 1.66 1.54 32.88; 1.66 6.34 32.33; 4.46 7.34 31.76; 0.24 6.41 31.34; 3.04 6.44 31.32; 5.31 3.78 31.22; 1.54 1.60 31.15; 4.35 1.06 30.84; 5.63 2.21 30.57; 5.63 5.13 30.19; 2.82 1.26 30.02; 2.82 6.08 29.64; 1.54 4.94 29.37; 4.35 5.47 29.06; 2.50 7.65 28.99; 0.23 2.57 28.89; 3.04 2.53 28.87; 1.66 3.46 28.45; 4.46 2.46 27.87; 4.46 5.41 27.33; 2.82 0.13 27.30; 4.35 0.94 27.05; 3.04 6.23 26.77; 1.66 3.78 26.75; 4.46 3.78 26.75; 0.23 6.23 26.73; 1.55 0.94 26.44; 5.63 0.13 26.20; 1.66 5.41 26.18; 1.65 2.47 25.63; 4.45 3.46 25.05; 0.22 2.53 24.64; 3.02 2.60 24.60; 5.31 -0.10 24.51; 1.55 5.46 24.45; 4.35 4.94 24.15; 5.63 6.07 23.87; 5.62 1.26 23.48; 2.82 5.13 23.32; 2.81 2.24 22.90; 1.54 1.07 22.64; 4.35 1.63 22.37; 2.51 3.82 22.23; 0.24 6.39 22.19; 3.06 6.39 22.16; 1.66 7.31 21.76; 4.48 6.33 21.16; 4.46 1.60 20.64; 2.80 4.10 20.53; 4.34 4.88 20.16; 3.02 2.42 20.11; 1.63 7.65 20.09; 4.45 -0.05 20.13; 0.20 2.49 20.04; 1.55 4.89 19.58; 0.04 4.08 19.26; 1.61 1.56 19.66; 1.62 6.46 18.77; 4.40 7.36 18.44; 0.22 6.71 17.79; 2.97 6.72 17.78; 5.59 3.76 17.46; 1.61 1.57 17.96; 4.38 1.24 17.85; 0.13 2.04 17.27; 3.03 2.06 17.19; 0.11 6.59 6.00; 0.12 4.32 6.28; 1.52 4.85 7.84; 0.12 6.51 8.13; 1.52 7.02 9.73; 1.52 4.79 10.03; 0.12 5.29 11.61; 1.52 6.95 11.91; 1.52 3.57 13.50; 0.12 5.24 13.77; 1.53 5.72 15.35; 2.94 7.22 15.76; 4.32 2.72 6.00; 4.33 0.44 6.28; 0.12 0.98 7.84; 4.33 2.64 8.13; 0.12 3.15 9.73; 0.12 0.92 10.04; 4.33 1.42 11.64; 0.12 3.06 11.92; 0.12 7.44 13.52; 4.33 1.33 13.85; 0.14 1.84 15.44; 1.54 3.63 15.62; 2.92 6.59 6.00; 2.93 4.32 6.28; 4.33 4.85 7.84; 2.92 6.51 8.13; 4.33 7.02 9.73; 4.33 4.79 10.03; 2.93 5.29 11.61; 4.33 6.95 11.91; 4.33 3.57 13.50; 2.93 5.24 13.76; 4.33 5.72 15.33; 0.13 7.23 15.76; 1.52 2.72 6.00; 1.52 0.44 6.28; 2.92 0.98 7.84; 1.52 2.64 8.13; 2.92 3.15 9.73; 2.92 0.92 10.04; 1.52 1.42 11.63; 2.93 3.06 11.92; 2.92 7.44 13.51; 1.52 1.33 13.84; 2.90 1.78 15.37; 4.26 3.64 15.65"}, "run_times": ["structure search with the learned potential PET-MAD and D3 (160 atoms): 616 s on 16 vCPUs (AMD EPYC).", "r²SCAN+rVV10 relaxation of the stack in our DFT code (160 atoms): 465 s on 32 vCPUs (AMD EPYC).", "r²SCAN+rVV10 gating of the stack with frozen ions in our DFT code, 2 runs (160 atoms): 672 to 714 s each on 16 vCPUs (AMD EPYC).", "r²SCAN+rVV10 gating of the stack with relaxed ions in our DFT code (160 atoms): 1,117 s on 32 vCPUs (AMD EPYC).", "r²SCAN+rVV10 dielectric response of the bulk crystal in our DFT code (28 atoms): 87 s on 16 vCPUs (AMD EPYC)."]}